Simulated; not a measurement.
{"formula": "Rb6ZnFeO5", "space_group": "Cm", "property": "relaxed structure and formation energy", "method": {"name": "r²SCAN+U (U = 2.5 eV on Fe)", "program": "dft", "known_error": "On oxides and halides with a U in our tests, it missed measured formation enthalpies by 0.03 eV per atom and volumes by 1% on average. Its competing phases and elements may have used any of our builds. Put on one zero, their energies agreed within 0.13 meV per atom in nine of ten, but about one magnetic run in fifty ended in another state."}, "notes": ["A learned potential took the relaxation's first steps, and DFT finished it. No distortion of lower symmetry was looked for, except any that an order of spins or orbitals brings, so the crystal may be unstable against one.", "The hull is built from a list of measured and predicted phases of these elements, in the same method. Most of those were relaxed by a learned potential and then loosely by DFT, which in a few left the potential's cell as it was.", "The energies of the metals with a U, and of O₂, F₂ and Cl₂, each have a shift that is fitted to measured formation enthalpies.", "A label such as Rb1 counts that element's sites, in the structure's order.", "The formation energy is relative to bcc Rb, hcp Zn, Fe's fitted energy and O₂'s fitted energy.", "Our list of phases has no other structure of this formula, so none was compared.", "Its gap is called direct or indirect in the zone of the magnetic cell, which is twice as large as the crystal's primitive cell and folds its bands.", "In our tests on oxides, the gap in r²SCAN with a U missed measured ones by 0.5 eV on average, and was about as often too wide as too narrow.", "r²SCAN+U can choose the wrong magnetic order, or give one to a crystal that really has none."], "caution": "Some of these results are doubtful; see the notes after them.", "values": {"formation_energy_eV_per_atom": -1.428, "energy_above_hull_meV_per_atom": 5, "band_gap_eV": 1.67, "gap_is_direct": false, "least_direct_gap_eV": 1.71, "density_g_per_cm3": 4.05, "volume_Å3_per_atom": 22.5, "magnetic_order": "antiferromagnetic", "kind_of_order_is_decided_in_this_method": true, "net_moment_μB_per_formula_unit": 0.0, "dimensions_of_bonding": 3, "is_polar": true, "nearest_neighbours_Å": {"Fe–O": 1.86, "Zn–O": 1.87, "Rb–O": 2.72}, "neighbours": {"Rb1": "4 O (2 at 2.91 and 2 at 3.19 Å) and 1 Zn at 3.16 Å [RbO₄, all to one side, with angles of 60, 68, 83 and 116°]", "Rb2": "5 O (1 at 2.84, 2 at 2.96 and 2 at 3.22 Å)", "Rb3": "5 O at 2.83 to 3.09 Å", "Rb4": "4 O at 2.72 to 2.89 Å [RbO₄, with angles of 96 to 144°]", "Zn": "3 O (2 at 1.87 and 1 at 1.92 Å) [ZnO₃ trigonal plane]", "Fe": "3 O (2 at 1.86 and 1 at 1.90 Å) [FeO₃ trigonal plane]", "O1": "1 Fe at 1.90 Å, 1 Zn at 1.92 Å (Fe–O–Zn 150°) and 3 Rb (1 at 2.84 and 2 at 2.89 Å)", "O2": "1 Zn at 1.87 Å and 6 Rb at 2.73 to 3.22 Å", "O3": "1 Fe at 1.86 Å and 6 Rb at 2.72 to 3.19 Å"}, "shortest_distances_of_other_pairs_Å": {"Rb–Rb": 3.3, "Rb–Fe": 3.36, "Zn–Fe": 3.7}, "lowest_mixture_of_other_formulas": [{"formula": "Rb4FeO3", "space_group": "P-1", "share_of_atoms": 0.615, "formation_energy_eV_per_atom": -1.397, "structure_is_by_analogy": true}, {"formula": "Rb2ZnO2", "space_group": "P2_1/c", "share_of_atoms": 0.385, "formation_energy_eV_per_atom": -1.488, "structure_is_from": "the Materials Project"}], "energy_above_that_mixture_meV_per_atom": 5}, "structure": {"cell": {"a": 7.136, "b": 11.894, "c": 6.908, "beta": 93.73}, "sites": [["Rb", "2a", 0, 0, 0], ["Rb", "2a", 0.2913, 0, 0.6476], ["Rb", "4b", 0.1298, 0.2613, 0.326], ["Rb", "4b", 0.1374, 0.2885, 0.8235], ["Zn", "2a", 0.4268, 0, 0.1547], ["Fe", "2a", 0.8293, 0, 0.52], ["O", "2a", 0.5859, 0, 0.3905], ["O", "4b", 0.338, 0.1368, 0.0498], ["O", "4b", 0.4421, 0.3652, 0.6005]], "relaxed_in": "r²SCAN+U (U = 2.5 eV on Fe)", "before_relaxation": {"source": "a calculated one from the Open Quantum Materials Database", "space_group": "Cm", "cell": {"a": 7.092, "b": 11.915, "c": 6.894, "beta": 92.48}, "sites": [["Rb", "2a", 0, 0, 0], ["Rb", "2a", 0.2978, 0, 0.6352], ["Rb", "4b", 0.1389, 0.2614, 0.3163], ["Rb", "4b", 0.1429, 0.2886, 0.8136], ["Zn", "2a", 0.4323, 0, 0.1421], ["Fe", "2a", 0.8388, 0, 0.5108], ["O", "2a", 0.5982, 0, 0.3743], ["O", "4b", 0.3406, 0.1383, 0.0396], ["O", "4b", 0.4521, 0.3653, 0.5902]]}}, "notes_on_the_results": {"notes": ["The lowest orders that were compared lie within 1 meV per magnetic atom of each other, so in this method the crystal would order only below about 10 K, if at all, unless other pairs of spins couple more strongly.", "Through its 3 O, Zn shares a corner with 1 Fe. Through its 3 O, Fe shares a corner with 1 Zn. That count leaves out Rb.", "Occupations of the d shells' natural orbitals, out of 1 for each spin, with U = 2.5 eV on Fe: Fe, majority 1.00 × 2, 0.99 × 2, 0.95 and minority 0.80, 0.19, 0.18, 0.08, 0.07.", "The electrons with a U may settle in several states, and this is the lowest that a search found in this cell."]}, "run_times": {"relaxation_and_ground_state": ["The learned potential PET-OMat, first guess at the structure, which DFT may not use (13 atoms): 11 s on 4 vCPUs (AMD EPYC).", "r²SCAN+U single point, 15 runs: from 14 s (13 atoms, 3×3×3 k-mesh, light settings) to 46 s (26 atoms, 12 k-points, spin-polarised, light settings) on 4 vCPUs (Intel Xeon), summing to 7.9 min.", "r²SCAN+U single point, 5 runs (spin-polarised): from 12 s (26 atoms, 12 k-points, light settings) to 75 s (26 atoms, 80 k-points) on 16 vCPUs, summing to 2.6 min.", "r²SCAN+U search for the lowest filling of the orbitals, 2 runs (spin-polarised, light settings): 27 s (13 atoms, 12 k-points) and 49 s (26 atoms, 6 k-points) on 4 vCPUs (Intel Xeon).", "r²SCAN+U relaxation (13 atoms, 32 k-points, spin-polarised, 6 steps): 35 s on 16 vCPUs (Intel Xeon).", "r²SCAN+U single point with band energies, 2 runs (26 atoms, 80 k-points, spin-polarised): 59 s (bands at 51 k-points) and 81 s (bands at 21 k-points) on 16 vCPUs (Intel Xeon).", "Together these used 2.1 vCPU-hours."]}}